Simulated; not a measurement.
{"formula": "Y2CoIrAl4", "space_group": "Amm2", "property": "orbital make-up of the electronic states", "method": {"name": "r²SCAN, with Löwdin's projections of the states", "program": "our DFT code", "known_error": "In our tests on 61 crystals, our DFT code and VASP agreed within 0.05 eV on a centre and 1 point on a share nine times in ten, but another choice of orbitals often changes a share by 10 to 60% of itself, and typically moves a centre by 0.1 eV, or by 0.3 for an early metal's d and 0.7 for a metal's p."}, "notes": ["Our DFT code projects the states on free atoms' orbitals, made orthogonal by Löwdin's method, and our own script averages over energy, so counts and shares are approximate.", "A shell's centre is the mean energy of the middle 80% of its filled states, over all its element's atoms, and its marks are the means around their 10% and 90% points. Its count includes its share of the bonds, so a formally empty shell has one too.", "Energies are from the Fermi level, and states are counted down to −12 eV, or −17 for Y 4d and Al 3p. A shell may have gaps between its marks, so its centre is a mean and needn't be a level. Weight in a distant band can pull a mark far out, and the centre too.", "Densities of states are of both spins, and are converged to about 5%, except beside narrow peaks and in dips. Those at the Fermi level are averaged over about 0.1 eV, so beside a steep edge they take in its tail.", "The rest of the states lies in shells that aren't named, such as most elements' outer s, or in no orbital, as between the atoms. Most metals' empty p shells aren't projected on, so their neighbours' counts and shares take in part of that weight.", "The d shell of Y is wide enough to take in part of the neighbours' states, so its weight in the filled states and at the Fermi level can be too high.", "These states are calculated without spin–orbit coupling, which would split Ir 5d.", "The remaining notes are on the crystal's structure and ground state.", "r²SCAN puts the magnetic metals Cr, Fe and Co too low in energy beside many of their compounds, so one that has been made can seem unstable, most of all where that element is among its competing phases."], "structure": {"cell": {"a": 7.063, "b": 4.081, "c": 10.21}, "sites": [["Y", "2a", 0, 0, 0], ["Y", "2b", 0.5, 0, 0.1218], ["Co", "2a", 0, 0, 0.273], ["Ir", "2b", 0.5, 0, 0.8427], ["Al", "4c", 0.1857, 0, 0.72], ["Al", "4c", 0.2966, 0, 0.3953]], "relaxed_in": "r²SCAN", "starting_structure": "a calculated one from the Open Quantum Materials Database"}, "values": {"filled_shells": {"Y 4d": {"electrons_per_atom": 2.1, "centre_eV": -2.36, "lower_mark_eV": -5.8, "upper_mark_eV": -0.3}, "Co 3d": {"electrons_per_atom": 8.1, "centre_eV": -1.37, "lower_mark_eV": -2.6, "upper_mark_eV": -0.5}, "Ir 5d": {"electrons_per_atom": 8.2, "centre_eV": -3.09, "lower_mark_eV": -4.8, "upper_mark_eV": -1.4}, "Al 3p": {"electrons_per_atom": 2.2, "centre_eV": -2.94, "lower_mark_eV": -6.5, "upper_mark_eV": -0.5}}, "states_at_the_fermi_level_per_eV_per_atom": 0.66, "mean_states_per_eV_per_atom_in_ranges_from_the_fermi_level": {"−1.5 to 0 eV": 0.88, "−0.3 to 0 eV": 0.63, "0 to 0.3 eV": 0.6, "0 to 1.5 eV": 0.37}, "shares_at_the_fermi_level_percent": {"Al 3p": 34, "Y 4d": 30, "Co 3d": 19, "Ir 5d": 7, "the rest": 10}, "states_at_the_fermi_level_per_eV_per_atom_of_its_element": {"Y 4d": 0.79, "Co 3d": 0.99, "Ir 5d": 0.37, "Al 3p": 0.45}}, "ground_state": {"method": "r²SCAN", "program": "our DFT code", "energy_above_hull_meV_per_atom": 53, "magnetic_order": "none"}, "notes_on_the_results": {"notes": ["Within 1.5 eV of the Fermi level the density of states, per eV and atom and averaged over about 0.1 eV, is highest (1.18) at the lower end of that range. Within 1.5 eV of the Fermi level it is lowest (0.23) at +0.90 eV."]}, "run_times": {"this_property": ["Our DFT code, r²SCAN single point with density of states (8 atoms, 405 k-points, 2,890-point k-mesh for the density of states): 32 s on 16 vCPUs (AMD EPYC)."]}}